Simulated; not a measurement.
{"formula": "Ce2SiI2", "space_group": "P-3m1", "property": "a calculation that gave no result", "of": {"calculation": "magnetocrystalline anisotropy", "settings": {"functional": "r2SCAN", "self-consistent": false}}, "method": {"name": "magnetocrystalline anisotropy, for the crystal as relaxed in r²SCAN+rVV10", "program": "dft"}, "notes": ["The remaining notes are on the crystal's structure and ground state.", "r²SCAN leaves the 4f electron of trivalent Ce at the Fermi level, which can make an insulator a metal. A partly filled 4f shell has several states in r²SCAN, and a calculation can end in one that is up to 0.1 eV per atom above the lowest.", "Without a U, r²SCAN+rVV10 can turn an insulating oxide or halide with moments into a metal.", "r²SCAN+rVV10 can give a metal moments that are too large, or that the real one lacks, and can choose the wrong order."], "caution": "The crystal's structure or ground state is in some doubt; see the notes after the results.", "structure": {"cell": {"a": 4.389, "c": 10.831}, "sites": [["Ce", "2d", "1/3", "2/3", 0.1525], ["Si", "1a", 0, 0, 0], ["I", "2d", "1/3", "2/3", 0.6579]], "relaxed_in": "r²SCAN+rVV10", "starting_structure": "a calculated one, made by putting other elements into a structure from the Materials Project or the Crystallography Open Database and relaxing it with the learned potential PET-OMat"}, "ground_state": {"method": "r²SCAN+rVV10", "program": "dft", "energy_above_hull_meV_per_atom": 13, "magnetic_order": "antiferromagnetic", "kind_of_order_is_decided_in_this_method": false}, "notes_on_the_results": {"notes": ["The anisotropy is not settled, since the spins' response to spin–orbit coupling could not be solved.", "The remaining notes are on the crystal's structure and ground state.", "The magnetic order is undecided, since the states that were compared may fill their orbitals differently.", "Spin–orbit coupling takes the ground state's density of states at the Fermi level from 0.36 to 0.50 per eV per atom."]}, "run_times": {"this_calculation": ["r²SCAN single point with force-theorem magnetic anisotropy, stopped by an error (10 atoms, 144 k-points, spin-polarised): 63 s on 16 vCPUs (Intel Xeon)."]}}